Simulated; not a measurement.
{"material": "amorphous SiO₂/largely crystalline HfO₂ with an oxide layer of 50% Ra and 50% Zr, at 10.9×10¹⁴ cations/cm²", "family": "thinner and thicker dipole layers between amorphous silica and largely crystalline hafnia", "design": {"dopant": "Ra", "codopant": "Zr", "share": 50, "cations": 12}, "added_cations_1e14_per_cm2": {"Ra": 5.44, "Zr": 5.44}, "method": "Learned potentials made this structure. NEP89 quenched the two films, and PET-MAD relaxed them, and then, with every mass set to 25 u, melted the middle of the stack at 5000 K, held it at 3200 K for 4.5 ps, cooled it to 1400 K in 9 ps and then to 100 K, and relaxed it. r²SCAN at 500 eV (PAW, Γ point, dipole correction) then relaxed it for up to 12 steps, towards 0.12 eV/Å. Atoms tagged 0 stayed where the potentials put them, and those tagged 2 moved as one body. The undoped stacks' and crystalline oxides' values were calculated beforehand in the DFT code, with the same PAW files. A threshold shift is the vacuum step of a blank, which is the same stack with a layer of HfO₂, less this stack's. The blank's layer has as many cations as this one. What HSE06 adds to the blank is taken from a blank with eight. No cell was tested for whether bonds still join the silica to the hafnia.", "check_against_measurements": "At this dose the method failed its check. With La, Al and Y, mean shifts from the blank were 0.37 V off, where predicting no shift gives 0.29, though the three came out in the measured order. From the stack with no layer, which wasn't the check's zero, they were 0.20 V off. The measured values were interpolated or scaled from other doses, and the other elements and quantities are unchecked at this one. No measured shift was compared for Ra. No measured shift was compared for Zr.", "limits": "There is no silicon channel, gate metal or fixed charge, and the layer was put at the interface by hand. The potentials have no explicit long-range electrostatics. PET-MAD's energies favour large dipoles more than r²SCAN's do, so it probably exaggerates differences between layers. The slab's free faces can set its gap. The melt's height is fixed by an assumed volume for each oxide, which the added thickness mostly repeats.", "note": "This is one small glass. Its step scatters from glass to glass by 0.6 to 1.2 V, depending on the layer, so only the mean of many is a prediction. A state's shares are as the DFT code divides it among the atoms, and another division would give other shares.", "zero_of_the_shifts": "The blank only adds HfO₂ to HfO₂, which should shift nothing, yet its vacuum step lies 0.41 ± 0.05 V from that of the stack with no layer, for an unknown cause. So the zero of these shifts is unsure by about that much, and those from the blank were mostly more negative than the measured ones.", "threshold_shift_of_all_cells_V": {"mean": -0.946, "standard_error": 0.072, "cells": 127, "mean_from_the_stack_with_no_layer": -0.534}, "r2SCAN": {"vacuum_step_hafnia_less_silica_eV": -0.693, "slab_gap_eV": 3.293, "highest_filled_state_shares": {"O": 0.9, "Si": 0.0, "Hf": 0.04, "Zr": 0.0, "Ra": 0.06}, "lowest_empty_state_shares": {"O": 0.36, "Si": 0.03, "Hf": 0.01, "Zr": 0.6, "Ra": 0.01}, "threshold_shift_V": -0.964, "largest_force_left_eV_per_angstrom": 0.091, "dopants": {"Ra": {"effective_coordination_number": 6.07, "oxygen_bond_angstrom": 2.798, "share_of_its_oxygens_on_Si": 0.23, "share_of_its_oxygens_on_Hf": 0.73}, "Zr": {"effective_coordination_number": 4.67, "oxygen_bond_angstrom": 2.044, "share_of_its_oxygens_on_Si": 0.59, "share_of_its_oxygens_on_Hf": 0.37}}, "Si_O_Si_bridges": 39, "oxygens_on_one_Si": 18, "O_O_bonds": 0}, "structure_from_the_learned_potentials": {"cell_angstrom": [10.5, 10.5, 31.0], "elements": "O O O O O O O O Si O Si O O O Si O Si O O Si O Si O O Si Si Si O O O Si O O O Si O Si O O O Si O O O O O O O O Si Si Si Si O Si O O O O Si O O Si O Si O Si O O O Si Si Hf O O Hf Hf O O O O Hf O O O O O Hf O Hf O O O O Hf O O Hf O Hf O Hf O O O O O O Hf O O O O Hf Hf Hf O Hf O O Hf O O O Hf O Hf O O O Hf Hf O O Hf O Hf O O O Hf O Hf O Zr O O O O O Ra Zr O O Zr Ra O O O Zr O Zr O O O Ra O O O Ra Zr Ra O Ra", "tags": "001010101101101100101000000111100101010101101000101000101111001110101011212122221212212111121121211212122211222212112122112122122122112111121211111111111111111111111111111111", "positions_angstrom": [[5.346, 7.885, 5.436], [6.791, 5.822, 5.836], [8.439, 9.978, 10.214], [0.037, 2.566, 6.652], [5.88, 5.942, 12.274], [3.437, 4.273, 8.071], [5.606, 5.739, 16.331], [1.665, 0.792, 5.683], [0.278, 6.365, 12.791], [7.108, 1.836, 10.141], [1.586, 2.216, 6.446], [7.4, 4.532, 10.029], [9.673, 1.418, 9.454], [2.336, 8.826, 7.182], [8.15, 0.897, 9.325], [10.348, 7.924, 12.974], [7.77, 0.373, 6.284], [4.191, 5.452, 5.812], [5.64, 3.446, 11.7], [1.474, 7.513, 7.658], [3.801, 0.017, 11.649], [8.383, 5.905, 6.106], [7.542, 0.557, 7.88], [5.347, 9.317, 7.632], [9.937, 8.491, 5.896], [5.214, 8.133, 8.747], [2.143, 9.734, 5.821], [8.538, 7.224, 10.705], [7.49, 6.218, 14.564], [3.879, 8.398, 9.587], [7.695, 8.608, 10.689], [5.153, 6.782, 7.831], [8.458, 3.424, 7.971], [3.936, 2.252, 9.968], [2.932, 2.97, 8.886], [1.744, 1.394, 10.688], [5.375, 6.476, 6.234], [7.34, 8.665, 12.31], [8.534, 5.994, 7.731], [2.645, 8.033, 11.768], [9.028, 3.075, 6.473], [10.118, 3.19, 14.238], [9.913, 4.842, 9.656], [8.937, 9.77, 5.985], [1.034, 5.744, 11.505], [9.098, 7.178, 5.359], [3.725, 9.862, 5.38], [1.899, 6.135, 6.879], [9.764, 0.978, 12.699], [8.52, 4.809, 8.841], [6.588, 5.02, 15.302], [2.922, 4.879, 6.64], [5.168, 9.394, 6.003], [10.449, 7.977, 7.35], [7.074, 3.22, 10.976], [0.84, 8.941, 5.117], [6.427, 8.328, 9.757], [1.256, 9.343, 10.015], [1.499, 10.152, 12.815], [9.62, 2.646, 12.788], [6.382, 10.398, 5.57], [2.355, 1.893, 7.832], [2.393, 8.193, 10.159], [1.808, 3.782, 9.789], [2.988, 9.417, 12.596], [8.192, 1.866, 5.776], [3.244, 1.511, 11.273], [2.261, 3.598, 5.848], [1.746, 7.06, 9.198], [8.988, 4.465, 5.621], [0.617, 4.425, 10.597], [5.144, 4.589, 12.761], [3.992, 2.425, 25.458], [3.479, 6.48, 18.185], [2.703, 4.178, 25.828], [7.613, 7.944, 20.428], [1.327, 4.177, 24.358], [0.205, 9.427, 24.062], [7.984, 5.92, 23.868], [7.979, 9.422, 23.867], [9.292, 4.34, 21.805], [3.989, 9.425, 25.459], [0.528, 0.637, 22.26], [5.458, 5.926, 24.06], [5.143, 7.675, 25.879], [1.246, 2.168, 20.152], [2.731, 9.425, 23.876], [9.98, 6.137, 18.258], [0.803, 6.065, 19.901], [2.498, 7.442, 19.507], [5.947, 9.313, 20.092], [7.949, 7.674, 25.82], [8.585, 9.802, 20.812], [6.256, 4.377, 22.238], [1.326, 7.678, 24.36], [3.823, 7.712, 21.182], [2.698, 0.675, 25.83], [4.788, 9.395, 21.853], [6.126, 0.558, 22.136], [3.995, 5.925, 25.456], [8.84, 2.149, 20.552], [6.578, 4.177, 24.353], [6.367, 2.769, 20.085], [10.389, 7.678, 25.883], [5.145, 4.176, 25.881], [2.701, 7.678, 25.832], [0.58, 0.213, 17.851], [3.932, 5.037, 20.622], [9.237, 9.425, 25.451], [2.734, 5.929, 23.875], [0.207, 2.428, 24.062], [5.453, 9.427, 24.063], [1.07, 7.643, 22.306], [9.239, 2.426, 25.452], [7.248, 0.874, 20.458], [4.878, 10.34, 18.502], [5.141, 0.676, 25.883], [7.63, 4.199, 20.674], [7.948, 0.678, 25.816], [10.388, 0.676, 25.88], [10.49, 9.048, 16.98], [6.807, 0.662, 18.521], [7.95, 4.179, 25.829], [9.182, 7.35, 21.5], [6.57, 0.677, 24.351], [7.981, 2.434, 23.868], [10.329, 9.234, 21.8], [0.21, 5.928, 24.067], [10.392, 4.175, 25.882], [3.569, 0.15, 20.886], [1.324, 0.677, 24.358], [9.239, 5.924, 25.454], [8.709, 4.76, 19.032], [10.467, 4.665, 16.905], [6.573, 7.677, 24.35], [8.609, 7.734, 18.633], [5.132, 6.06, 21.724], [9.58, 6.991, 16.244], [6.63, 6.08, 20.277], [2.733, 2.423, 23.876], [0.15, 5.879, 21.795], [5.455, 2.427, 24.063], [0.015, 2.532, 21.682], [1.247, 4.132, 22.234], [9.535, 5.226, 15.228], [8.177, 3.093, 12.199], [3.086, 2.294, 12.688], [3.592, 4.917, 12.984], [1.145, 9.267, 15.384], [3.698, 9.116, 13.98], [6.981, 8.247, 16.362], [7.664, 6.668, 12.47], [6.276, 7.826, 22.21], [1.004, 9.227, 20.228], [2.032, 3.795, 13.604], [3.341, 0.853, 15.413], [2.536, 3.398, 15.326], [1.029, 5.762, 14.129], [3.164, 9.194, 18.701], [1.957, 0.377, 19.467], [0.275, 3.33, 11.814], [0.226, 0.307, 10.755], [9.354, 5.583, 12.981], [5.002, 9.813, 16.671], [9.124, 9.78, 15.552], [9.206, 2.382, 17.6], [5.769, 4.127, 14.218], [1.013, 7.6, 17.874], [7.839, 4.167, 15.92], [4.544, 4.175, 18.218], [10.324, 9.685, 13.921], [3.026, 7.054, 15.613], [3.555, 1.328, 18.346], [3.953, 2.682, 21.62]]}, "structure_after_r2SCAN": {"cell_angstrom": [10.5, 10.5, 31.0], "elements": "O O O O O O O O Si O Si O O O Si O Si O O Si O Si O O Si Si Si O O O Si O O O Si O Si O O O Si O O O O O O O O Si Si Si Si O Si O O O O Si O O Si O Si O Si O O O Si Si Hf O O Hf Hf O O O O Hf O O O O O Hf O Hf O O O O Hf O O Hf O Hf O Hf O O O O O O Hf O O O O Hf Hf Hf O Hf O O Hf O O O Hf O Hf O O O Hf Hf O O Hf O Hf O O O Hf O Hf O Zr O O O O O Ra Zr O O Zr Ra O O O Zr O Zr O O O Ra O O O Ra Zr Ra O Ra", "tags": "001010101101101100101000000111100101010101101000101000101111001110101011212122221212212111121121211212122211222212112122112122122122112111121211111111111111111111111111111111", "positions_angstrom": [[5.346, 7.885, 5.436], [6.791, 5.822, 5.836], [8.449, 9.968, 10.182], [0.037, 2.566, 6.652], [5.966, 5.924, 12.168], [3.437, 4.273, 8.071], [5.622, 5.744, 16.289], [1.665, 0.792, 5.683], [0.306, 6.374, 12.77], [7.133, 1.823, 10.149], [1.586, 2.216, 6.446], [7.414, 4.512, 10.021], [9.688, 1.414, 9.436], [2.336, 8.826, 7.182], [8.171, 0.892, 9.324], [10.319, 7.921, 12.924], [7.77, 0.373, 6.284], [4.191, 5.452, 5.812], [5.656, 3.417, 11.678], [1.474, 7.513, 7.658], [3.771, 0.032, 11.581], [8.383, 5.905, 6.106], [7.542, 0.557, 7.88], [5.347, 9.317, 7.632], [9.937, 8.491, 5.896], [5.214, 8.133, 8.747], [2.143, 9.734, 5.821], [8.559, 7.223, 10.654], [7.494, 6.251, 14.514], [3.877, 8.386, 9.568], [7.712, 8.597, 10.659], [5.153, 6.782, 7.831], [8.458, 3.424, 7.971], [3.939, 2.277, 9.968], [2.932, 2.97, 8.886], [1.739, 1.433, 10.64], [5.375, 6.476, 6.234], [7.381, 8.678, 12.272], [8.534, 5.994, 7.731], [2.631, 8.054, 11.736], [9.028, 3.075, 6.473], [10.194, 3.217, 14.208], [9.928, 4.856, 9.619], [8.937, 9.77, 5.985], [1.056, 5.757, 11.474], [9.098, 7.178, 5.359], [3.725, 9.862, 5.38], [1.899, 6.135, 6.879], [9.776, 1.015, 12.68], [8.52, 4.809, 8.841], [6.614, 5.047, 15.265], [2.922, 4.879, 6.64], [5.168, 9.394, 6.003], [10.449, 7.977, 7.35], [7.099, 3.209, 10.982], [0.84, 8.941, 5.117], [6.436, 8.322, 9.737], [1.272, 9.374, 9.957], [1.46, 10.156, 12.742], [9.656, 2.677, 12.774], [6.382, 10.398, 5.57], [2.355, 1.893, 7.832], [2.386, 8.213, 10.138], [1.809, 3.806, 9.756], [2.968, 9.45, 12.55], [8.192, 1.866, 5.776], [3.227, 1.536, 11.268], [2.261, 3.598, 5.848], [1.735, 7.068, 9.192], [8.988, 4.465, 5.621], [0.625, 4.443, 10.576], [5.202, 4.605, 12.709], [3.912, 2.48, 25.379], [3.39, 6.511, 18.179], [2.623, 4.233, 25.749], [7.525, 7.996, 20.347], [1.247, 4.232, 24.279], [0.124, 9.482, 23.983], [7.904, 5.975, 23.789], [7.899, 9.477, 23.788], [9.171, 4.391, 21.712], [3.909, 9.48, 25.38], [0.41, 0.694, 22.193], [5.378, 5.981, 23.981], [5.063, 7.73, 25.8], [1.066, 2.205, 20.029], [2.65, 9.48, 23.797], [9.91, 6.183, 18.206], [0.693, 6.108, 19.864], [2.42, 7.43, 19.497], [5.844, 9.342, 20.035], [7.868, 7.729, 25.741], [8.465, 9.852, 20.761], [6.17, 4.419, 22.153], [1.246, 7.733, 24.281], [3.75, 7.765, 21.154], [2.618, 0.73, 25.751], [4.696, 9.446, 21.798], [6.034, 0.62, 22.052], [3.914, 5.98, 25.377], [8.711, 2.197, 20.492], [6.498, 4.232, 24.274], [6.266, 2.803, 19.922], [10.309, 7.733, 25.804], [5.065, 4.231, 25.802], [2.62, 7.733, 25.752], [0.58, 0.262, 17.738], [3.805, 5.134, 20.568], [9.157, 9.48, 25.372], [2.654, 5.984, 23.796], [0.127, 2.482, 23.983], [5.373, 9.482, 23.984], [0.965, 7.698, 22.23], [9.159, 2.481, 25.373], [7.137, 0.911, 20.352], [4.78, 10.311, 18.424], [5.06, 0.731, 25.804], [7.517, 4.229, 20.559], [7.867, 0.733, 25.737], [10.307, 0.731, 25.801], [10.449, 9.076, 16.957], [6.736, 0.607, 18.417], [7.87, 4.233, 25.75], [9.069, 7.404, 21.443], [6.49, 0.732, 24.272], [7.901, 2.489, 23.789], [10.209, 9.288, 21.737], [0.13, 5.983, 23.988], [10.312, 4.23, 25.803], [3.448, 0.19, 20.878], [1.244, 0.732, 24.279], [9.159, 5.979, 25.375], [8.635, 4.823, 18.959], [10.465, 4.696, 16.88], [6.493, 7.732, 24.271], [8.566, 7.81, 18.576], [5.056, 6.108, 21.62], [9.512, 7.002, 16.209], [6.548, 6.13, 20.195], [2.652, 2.478, 23.797], [0.021, 5.926, 21.746], [5.375, 2.482, 23.984], [-0.089, 2.59, 21.592], [1.13, 4.186, 22.162], [9.556, 5.237, 15.218], [8.194, 3.112, 12.207], [3.04, 2.294, 12.692], [3.65, 4.945, 12.907], [1.101, 9.249, 15.336], [3.684, 9.18, 13.921], [6.972, 8.291, 16.291], [7.719, 6.684, 12.466], [6.208, 7.882, 22.145], [0.822, 9.296, 20.142], [2.117, 3.881, 13.635], [3.093, 0.801, 15.446], [2.686, 3.517, 15.343], [1.071, 5.809, 14.108], [3.058, 9.214, 18.739], [1.877, 0.401, 19.428], [0.266, 3.346, 11.757], [0.249, 0.32, 10.761], [9.392, 5.57, 12.942], [4.822, 9.668, 16.64], [9.103, 9.816, 15.509], [9.207, 2.4, 17.639], [5.835, 4.158, 14.151], [0.959, 7.638, 17.836], [7.867, 4.18, 15.86], [4.313, 4.15, 18.088], [10.289, 9.683, 13.896], [3.113, 7.177, 15.674], [3.483, 1.322, 18.28], [3.921, 2.726, 21.544]]}, "run_times": ["melt and quench of 2 cells with the learned potential PET-MAD, 64 runs (174 atoms): 2,303 to 6,166 s each on 4 vCPUs (AMD EPYC, Intel Xeon).", "r²SCAN relaxation, 127 runs (174 atoms): 258 to 2,136 s each on 16 vCPUs (AMD EPYC, Intel Xeon).", "HSE06 single point, 4 runs (174 atoms): 678 to 1,135 s each on 16 vCPUs (AMD EPYC)."]}